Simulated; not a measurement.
{"material": "amorphous SiO₂/largely crystalline HfO₂ with an oxide layer of 75% Ta and 25% Ba", "family": "dipole layers between amorphous silica and largely crystalline hafnia", "design": {"dopant": "Ta", "codopant": "Ba", "share": 25}, "added_cations_1e14_per_cm2": {"Ba": 1.81, "Ta": 5.44}, "method": "Learned potentials made this structure. NEP89 quenched the two films, and PET-MAD relaxed them, and then, with every mass set to 25 u, melted the middle of the stack at 5000 K, held it at 3200 K for 4.5 ps, cooled it to 1400 K in 9 ps and then to 100 K, and relaxed it. r²SCAN at 500 eV (PAW, Γ point, dipole correction) then relaxed it for up to 12 steps, towards 0.12 eV/Å. Atoms tagged 0 stayed where the potentials put them, and those tagged 2 moved as one body. The undoped stacks' and crystalline oxides' values were calculated beforehand in the DFT code, with the same PAW files. A threshold shift is the vacuum step of a blank, which is the same stack with a layer of HfO₂, less this stack's.", "check_against_measurements": "This method missed its check: for six elements, differences between mean shifts were 0.32 V off, where 0.25 was allowed and predicting no change gives 0.44. That supports a large change's direction, and not its size. The other quantities are unchecked. No measured shift was compared for Ba.", "limits": "There is no silicon channel, gate metal or fixed charge, and the layer was put at the interface by hand. The potentials have no explicit long-range electrostatics. PET-MAD's energies favour large dipoles more than r²SCAN's do, so it probably exaggerates differences between layers. The slab's free faces can set its gap. The melt's height is fixed by an assumed volume for each oxide, which the added thickness mostly repeats.", "note": "This is one small glass. Its step scatters from glass to glass by 0.6 to 1.2 V, depending on the layer, so only the mean of many is a prediction. A state's shares are as the DFT code divides it among the atoms, and another division would give other shares.", "zero_of_the_shifts": "The blank only adds HfO₂ to HfO₂, which should shift nothing, yet its vacuum step lies 0.26 ± 0.05 V from that of the stack with no layer, for an unknown cause. So the zero of these shifts is unsure by about that much, and those from the blank were mostly more negative than the measured ones.", "threshold_shift_of_all_cells_V": {"mean": -0.51, "standard_error": 0.082, "cells": 127, "mean_from_the_stack_with_no_layer": -0.246}, "r2SCAN": {"vacuum_step_hafnia_less_silica_eV": -1.497, "slab_gap_eV": 3.512, "highest_filled_state_shares": {"O": 0.93, "Si": 0.04, "Hf": 0.0, "Ba": 0.04, "Ta": 0.0}, "lowest_empty_state_shares": {"O": 0.33, "Si": 0.01, "Hf": 0.07, "Ba": 0.0, "Ta": 0.59}, "threshold_shift_V": -0.062, "largest_force_left_eV_per_angstrom": 0.107, "dopants": {"Ba": {"effective_coordination_number": 3.09, "oxygen_bond_angstrom": 2.584, "share_of_its_oxygens_on_Si": 0.57, "share_of_its_oxygens_on_Hf": 0.43}, "Ta": {"effective_coordination_number": 5.41, "oxygen_bond_angstrom": 1.968, "share_of_its_oxygens_on_Si": 0.28, "share_of_its_oxygens_on_Hf": 0.72}}, "Si_O_Si_bridges": 42, "oxygens_on_one_Si": 12, "O_O_bonds": 0}, "structure_from_the_learned_potentials": {"cell_angstrom": [10.5, 10.5, 30.0], "elements": "O O Si O O O O Si Si O O Si O O O Si O O Si Si Si O O Si O O O Si O O Si Si O O O O O Si Si O O O Si Si O O Si O O Si O O O O O O O O O Si O Si Si O O O O Si Si O O Si O Hf O Hf O Hf Hf O O Hf Hf O O O O Hf O O O O O O O Hf O Hf O Hf O Hf O O Hf O O Hf O O O Hf O Hf O O O O O Hf O O O Hf O O O O Hf Hf O Hf Hf Hf O O O Hf O O O O O Hf O Ba O O O O O O O O O O Ba O O Ta Ta O Ta Ta O O O Ta Ta", "tags": "0111010001010011100100100000110011000100101011101110101000011010111101111122111211212222112221121111121221112222222211111211121212211212222112221111111111111111111111111", "positions_angstrom": [[2.293, 9.936, 7.272], [7.755, 0.527, 10.108], [3.604, 7.764, 14.08], [2.716, 6.994, 12.964], [10.026, 10.475, 7.477], [7.338, 4.76, 12.986], [7.614, 9.796, 6.168], [3.198, 8.731, 6.678], [0.568, 2.601, 8.745], [9.586, 10.31, 16.373], [9.346, 1.275, 5.38], [0.554, 9.499, 13.796], [1.461, 1.271, 8.753], [9.196, 4.045, 5.512], [5.165, 0.533, 10.664], [6.83, 6.058, 9.866], [1.868, 4.608, 13.494], [6.15, 9.936, 8.324], [1.002, 10.329, 8.172], [7.002, 3.773, 11.795], [3.392, 6.002, 7.554], [3.493, 7.612, 7.83], [5.716, 2.78, 12.021], [0.441, 7.893, 5.877], [5.853, 1.203, 6.362], [0.282, 7.858, 7.519], [1.754, 5.787, 7.62], [6.083, 5.442, 6.819], [8.504, 6.17, 10.276], [5.05, 7.088, 14.458], [0.398, 6.431, 8.329], [9.341, 2.633, 6.301], [6.62, 4.517, 10.373], [3.691, 2.849, 10.349], [2.081, 8.043, 5.606], [0.166, 2.857, 7.203], [4.703, 9.292, 6.196], [2.962, 4.18, 9.816], [6.062, 10.117, 6.708], [10.09, 9.16, 5.296], [2.666, 5.247, 11.029], [6.029, 2.026, 8.823], [1.855, 5.757, 12.348], [9.2, 10.286, 6.072], [0.81, 9.491, 9.584], [1.451, 3.787, 9.36], [0.086, 9.588, 11.016], [9.614, 5.577, 7.734], [9.948, 0.542, 11.301], [4.555, 1.92, 11.346], [9.692, 2.431, 9.558], [6.267, 6.156, 8.262], [0.679, 8.224, 14.793], [4.55, 5.86, 6.353], [1.072, 9.298, 12.28], [10.116, 6.56, 5.366], [7.469, 5.895, 6.046], [5.995, 3.833, 6.823], [8.076, 2.392, 7.281], [6.269, 0.57, 9.475], [3.76, 9.316, 13.652], [9.087, 5.544, 6.157], [8.882, 1.584, 10.657], [3.85, 4.76, 8.524], [9.483, 8.363, 11.191], [0.218, 6.136, 12.191], [6.136, 7.202, 10.702], [9.826, 6.776, 10.942], [6.465, 2.39, 7.305], [8.237, 2.671, 11.633], [0.53, 6.668, 9.865], [8.651, 9.531, 15.21], [4.066, 5.079, 18.646], [8.154, 0.562, 20.586], [4.544, 0.442, 22.694], [8.036, 1.704, 24.273], [4.305, 0.121, 15.852], [0.982, 5.537, 20.65], [1.175, 0.479, 20.548], [6.282, 2.855, 24.702], [1.612, 3.036, 17.137], [4.715, 6.426, 16.401], [9.782, 4.29, 23.171], [9.71, 9.73, 21.006], [4.544, 5.692, 22.689], [9.789, 0.414, 24.647], [1.033, 0.447, 22.69], [4.538, 6.952, 24.27], [1.938, 0.27, 17.191], [9.479, 9.942, 13.829], [9.792, 8.105, 24.7], [8.04, 8.42, 22.887], [4.541, 8.419, 22.882], [6.526, 9.821, 20.785], [6.1, 5.006, 16.074], [4.537, 1.704, 24.273], [8.357, 4.814, 18.81], [4.451, 5.701, 20.514], [6.11, 0.141, 17.966], [9.449, 3.207, 19.131], [1.01, 9.394, 19.253], [1.034, 1.705, 24.272], [0.053, 3.069, 15.078], [1.033, 3.171, 22.881], [1.036, 6.955, 24.267], [10.051, 1.722, 20.434], [0.833, 4.293, 19.1], [2.712, 3.507, 18.78], [6.293, 0.414, 24.645], [4.536, 3.166, 22.878], [2.786, 5.662, 24.632], [9.789, 9.542, 23.174], [8.032, 5.698, 22.69], [2.785, 4.285, 23.168], [8.034, 3.17, 22.883], [1.028, 5.695, 22.687], [2.284, 7.299, 17.975], [4.309, 2.563, 17.619], [8.27, 9.963, 18.743], [9.652, 8.504, 19.213], [2.817, 4.296, 20.901], [2.786, 8.102, 24.698], [4.22, 9.558, 18.854], [3.811, 0.586, 17.685], [9.662, 4.446, 21.065], [6.287, 5.662, 24.646], [2.672, 9.718, 21.127], [6.286, 8.104, 24.704], [2.83, 8.385, 19.638], [6.292, 9.537, 23.176], [8.044, 0.447, 22.692], [0.619, 1.34, 16.221], [8.083, 5.803, 20.464], [6.285, 4.289, 23.173], [6.29, 4.928, 20.928], [9.784, 2.856, 24.7], [2.786, 0.413, 24.641], [8.038, 6.952, 24.274], [2.785, 2.854, 24.698], [7.729, 2.009, 19.298], [2.576, 6.793, 20.759], [1.039, 8.422, 22.876], [9.783, 5.663, 24.642], [2.79, 9.538, 23.173], [10.101, 7.735, 17.424], [6.67, 8.435, 12.625], [3.016, 7.532, 15.611], [2.534, 1.619, 19.514], [8.205, 8.024, 15.035], [6.89, 2.457, 16.614], [10.048, 6.9, 20.328], [9.523, 2.01, 17.466], [0.829, 5.589, 16.003], [4.932, 7.589, 20.023], [1.453, 0.172, 14.472], [4.914, 2.281, 14.593], [8.522, 5.392, 15.028], [7.668, 7.609, 19.566], [5.759, 7.722, 17.499], [1.15, 7.346, 16.459], [3.464, 0.716, 14.276], [3.587, 1.309, 12.488], [1.697, 3.939, 15.27], [5.216, 3.296, 16.066], [7.368, 0.021, 15.541], [3.593, 4.603, 15.913], [2.469, 2.18, 15.039], [6.154, 8.871, 19.026], [7.778, 0.904, 17.228]]}, "structure_after_r2SCAN": {"cell_angstrom": [10.5, 10.5, 30.0], "elements": "O O Si O O O O Si Si O O Si O O O Si O O Si Si Si O O Si O O O Si O O Si Si O O O O O Si Si O O O Si Si O O Si O O Si O O O O O O O O O Si O Si Si O O O O Si Si O O Si O Hf O Hf O Hf Hf O O Hf Hf O O O O Hf O O O O O O O Hf O Hf O Hf O Hf O O Hf O O Hf O O O Hf O Hf O O O O O Hf O O O Hf O O O O Hf Hf O Hf Hf Hf O O O Hf O O O O O Hf O Ba O O O O O O O O O O Ba O O Ta Ta O Ta Ta O O O Ta Ta", "tags": "0111010001010011100100100000110011000100101011101110101000011010111101111122111211212222112221121111121221112222222211111211121212211212222112221111111111111111111111111", "positions_angstrom": [[2.293, 9.936, 7.272], [7.747, 0.528, 10.086], [3.373, 7.744, 13.976], [2.514, 6.98, 12.854], [10.026, 10.475, 7.477], [7.273, 4.774, 12.954], [7.614, 9.796, 6.168], [3.198, 8.731, 6.678], [0.568, 2.601, 8.745], [9.304, 10.185, 16.438], [9.346, 1.275, 5.38], [0.324, 9.508, 13.818], [1.461, 1.271, 8.753], [9.196, 4.045, 5.512], [5.162, 0.53, 10.675], [6.781, 6.042, 9.864], [1.71, 4.574, 13.513], [6.15, 9.936, 8.324], [1.002, 10.329, 8.172], [6.933, 3.767, 11.784], [3.392, 6.002, 7.554], [3.493, 7.612, 7.83], [5.661, 2.765, 12.067], [0.441, 7.893, 5.877], [5.853, 1.203, 6.362], [0.282, 7.858, 7.519], [1.754, 5.787, 7.62], [6.083, 5.442, 6.819], [8.444, 6.13, 10.232], [4.839, 7.067, 14.317], [0.398, 6.431, 8.329], [9.341, 2.633, 6.301], [6.533, 4.504, 10.368], [3.679, 2.818, 10.339], [2.081, 8.043, 5.606], [0.166, 2.857, 7.203], [4.703, 9.292, 6.196], [2.958, 4.157, 9.81], [6.062, 10.117, 6.708], [10.09, 9.16, 5.296], [2.606, 5.169, 11.053], [6.029, 2.026, 8.823], [1.714, 5.678, 12.319], [9.2, 10.286, 6.072], [0.784, 9.506, 9.597], [1.454, 3.786, 9.331], [0.007, 9.577, 11.006], [9.614, 5.577, 7.734], [9.895, 0.54, 11.319], [4.516, 1.899, 11.368], [9.699, 2.436, 9.575], [6.267, 6.156, 8.262], [0.405, 8.225, 14.811], [4.55, 5.86, 6.353], [0.904, 9.277, 12.332], [10.116, 6.56, 5.366], [7.469, 5.895, 6.046], [5.995, 3.833, 6.823], [8.076, 2.392, 7.281], [6.257, 0.574, 9.474], [3.536, 9.294, 13.567], [9.087, 5.544, 6.157], [8.856, 1.594, 10.652], [3.85, 4.76, 8.524], [9.403, 8.346, 11.131], [0.086, 6.049, 12.145], [6.086, 7.192, 10.689], [9.747, 6.754, 10.905], [6.465, 2.39, 7.305], [8.17, 2.675, 11.606], [0.49, 6.675, 9.864], [8.396, 9.497, 15.212], [3.652, 4.677, 18.861], [7.754, 0.249, 20.682], [4.074, 0.15, 22.8], [7.566, 1.412, 24.379], [4.013, -0.087, 15.828], [0.539, 5.242, 20.76], [0.738, 0.192, 20.65], [5.812, 2.563, 24.808], [1.316, 2.955, 17.14], [4.496, 6.343, 16.187], [9.312, 3.997, 23.277], [9.276, 9.4, 21.097], [4.073, 5.4, 22.795], [9.319, 0.121, 24.754], [0.562, 0.155, 22.796], [4.068, 6.659, 24.376], [1.658, 0.18, 17.204], [9.252, 9.974, 13.861], [9.322, 7.812, 24.806], [7.569, 8.128, 22.993], [4.071, 8.126, 22.988], [6.112, 9.534, 20.837], [5.862, 4.862, 16.048], [4.067, 1.412, 24.379], [7.872, 4.519, 18.946], [3.989, 5.441, 20.626], [5.786, -0.143, 17.975], [9.011, 2.948, 19.3], [0.601, 9.158, 19.299], [0.564, 1.412, 24.378], [-0.176, 2.965, 15.077], [0.563, 2.879, 22.987], [0.565, 6.663, 24.373], [9.592, 1.428, 20.585], [0.39, 3.972, 19.22], [2.284, 3.202, 18.896], [5.822, 0.122, 24.751], [4.066, 2.874, 22.984], [2.315, 5.37, 24.739], [9.319, 9.249, 23.28], [7.562, 5.405, 22.796], [2.314, 3.993, 23.274], [7.563, 2.878, 22.989], [0.557, 5.403, 22.793], [2.089, 7.253, 17.88], [3.928, 2.328, 17.663], [7.948, 9.724, 18.801], [9.272, 8.213, 19.247], [2.335, 4.046, 21.069], [2.316, 7.81, 24.805], [3.857, 9.407, 18.994], [3.567, 0.347, 17.665], [9.193, 4.17, 21.172], [5.817, 5.37, 24.752], [2.211, 9.421, 21.229], [5.816, 7.812, 24.81], [2.454, 8.166, 19.678], [5.822, 9.245, 23.282], [7.574, 0.154, 22.798], [0.318, 1.274, 16.291], [7.626, 5.551, 20.557], [5.815, 3.997, 23.279], [5.837, 4.683, 21.051], [9.314, 2.564, 24.806], [2.316, 0.12, 24.747], [7.568, 6.66, 24.38], [2.315, 2.561, 24.804], [7.335, 1.693, 19.364], [2.091, 6.537, 20.721], [0.568, 8.129, 22.982], [9.312, 5.371, 24.749], [2.319, 9.245, 23.28], [9.828, 7.512, 17.447], [6.479, 8.515, 12.579], [2.759, 7.422, 15.476], [2.056, 1.364, 19.663], [7.94, 8.0, 14.968], [6.56, 2.292, 16.81], [9.608, 6.598, 20.364], [9.224, 1.846, 17.58], [0.601, 5.531, 15.961], [4.495, 7.316, 20.04], [1.236, 0.169, 14.5], [4.756, 2.151, 14.71], [8.313, 5.34, 15.05], [7.254, 7.346, 19.594], [5.381, 7.542, 17.493], [0.894, 7.286, 16.431], [3.259, 0.673, 14.274], [3.532, 1.286, 12.5], [1.462, 3.857, 15.27], [4.939, 3.167, 16.198], [7.102, -0.033, 15.567], [3.359, 4.53, 15.991], [2.308, 2.167, 15.015], [5.75, 8.614, 19.081], [7.473, 0.714, 17.332]]}, "run_times": ["melt and quench of 2 cells with the learned potential PET-MAD, 64 runs (169 atoms): 2,035 to 5,130 s each on 4 vCPUs (AMD EPYC, Intel Xeon).", "r²SCAN relaxation, 128 runs (169 atoms): 124 to 1,449 s each on 16 vCPUs (AMD EPYC, Intel Xeon).", "HSE06 single point, 4 runs (169 atoms): 440 to 736 s each on 16 vCPUs (AMD EPYC, Intel Xeon)."]}